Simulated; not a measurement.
{"formula": "Ru2TiSn", "space_group": "Fm-3m", "property": "phonon spectrum", "method": {"name": "harmonic phonons by finite displacements in r²SCAN", "program": "The DFT code for the forces and phonopy 4.13 for the interpolation, with our own scripts for the force constants and sums", "known_error": "In our tests of r²SCAN on insulators without moments, the highest optical frequency at Γ, without any longitudinal shift, was typically 1.3% from the measured one (91 crystals) and the entropy at 298 K 1.2% (62), with nine in ten within about 6 and 4%, but one soft polar mode was 30% too low."}, "notes": ["The force constants are from frozen waves at 6 distinct wavevectors, on a superlattice that is at least 12 Å across.", "The sums over the modes are given whether or not the crystal survives to each temperature, and leave out anharmonicity and thermal expansion.", "An instability between the calculated wavevectors could be missed, as could a weak one to a uniform strain.", "The Debye temperature is that of a Debye spectrum with the same mean frequency, and can lie far from the usual one, which rests on the sound waves.", "The dispersion's lines are in the reciprocal axes of the conventional cell, and run from Γ up to the wave that doubles the primitive cell. A point with * is interpolated, which is least sure for the lowest branches, and can make a real mode imaginary. Without the LO–TO splitting, its longitudinal modes may be too low at ζ = 0, and any interpolated point is less sure.", "The values leave out spin–orbit coupling.", "The remaining notes are on the crystal's structure and ground state.", "In an intermetallic compound, boride, carbide or silicide of a transition metal, the gap in r²SCAN can be too wide as well as too narrow."], "caution": "Some of these results are doubtful; see the notes after them.", "values": {"has_imaginary_modes": false, "highest_frequency_cm-1": 325, "optical_frequencies_at_gamma_cm-1": [213, 213, 213, 220, 220, 220, 231, 231, 231], "frequencies_at_zone_boundary_cm-1": {"X": [123, 123, 154, 160, 160, 176, 204, 204, 225, 253, 253, 310], "L": [124, 124, 166, 166, 184, 190, 221, 221, 228, 233, 233, 277]}, "dispersion_cm-1": {"(ζ, 0, 0)": {"ζ = 0": [0, 0, 0, 213, 213, 213, 220, 220, 220, 231, 231, 231], "ζ = 1/4*": [46, 46, 84, 200, 200, 211, 220, 220, 226, 237, 237, 257], "ζ = 1/2": [88, 88, 142, 176, 176, 199, 211, 218, 218, 244, 244, 312], "ζ = 3/4*": [116, 116, 160, 160, 160, 188, 205, 210, 210, 250, 250, 323], "ζ = 1": [123, 123, 154, 160, 160, 176, 204, 204, 225, 253, 253, 310]}, "(ζ, ζ, 0)": {"ζ = 0": [0, 0, 0, 213, 213, 213, 220, 220, 220, 231, 231, 231], "ζ = 1/4*": [63, 68, 109, 190, 194, 215, 221, 222, 231, 237, 237, 264], "ζ = 1/2": [102, 109, 150, 177, 197, 199, 206, 214, 232, 234, 250, 278], "ζ = 3/4*": [122, 133, 138, 173, 175, 187, 202, 203, 238, 242, 257, 288], "ζ = 1": [123, 123, 154, 160, 160, 176, 204, 204, 225, 253, 253, 310]}, "(ζ, ζ, ζ)": {"ζ = 0": [0, 0, 0, 213, 213, 213, 220, 220, 220, 231, 231, 231], "ζ = 1/8*": [44, 44, 68, 202, 210, 210, 223, 223, 232, 232, 236, 238], "ζ = 1/4*": [79, 79, 126, 190, 197, 197, 227, 227, 233, 233, 234, 268], "ζ = 3/8*": [107, 107, 164, 178, 178, 195, 224, 224, 227, 233, 233, 279], "ζ = 1/2": [124, 124, 166, 166, 184, 190, 221, 221, 228, 233, 233, 277]}}, "density_of_states": {"bin_width_cm-1": 20, "percent_of_modes": [0, 0, 0, 1, 3, 6, 8, 7, 11, 14, 15, 18, 10, 4, 4, 2, 0]}, "mean_frequency_cm-1": 195, "mean_frequency_by_element_cm-1": {"Ru": 187, "Ti": 233, "Sn": 174}, "debye_temperature_of_the_mean_frequency_K": 374, "widest_gap_cm-1": 0, "zero_point_energy_meV_per_atom": 36.3, "vibrational_free_energy_meV_per_atom": {"50 K": 36, "100 K": 34, "200 K": 20, "298 K": -5, "600 K": -124, "1000 K": -340}, "vibrational_entropy_J_per_K_mol_atoms": {"50 K": 1.4, "100 K": 7.4, "200 K": 19.7, "298 K": 28.6, "600 K": 45.3, "1000 K": 57.9}, "isochoric_heat_capacity_J_per_K_mol_atoms": {"50 K": 4.2, "100 K": 13.6, "200 K": 21.1, "298 K": 23.1, "600 K": 24.5, "1000 K": 24.8}, "isochoric_specific_heat_at_298_K_J_per_g_K": 0.25, "mean_on_site_force_constant_N_per_m": {"Ru": 220, "Ti": 158, "Sn": 235}, "rms_displacement_along_one_axis_at_298_K_Å": {"Ru": 0.055, "Ti": 0.062, "Sn": 0.056}, "rms_displacement_along_one_axis_at_0_K_Å": {"Ru": 0.031, "Ti": 0.04, "Sn": 0.03}}, "structure": {"cell": {"a": 6.252}, "sites": [["Ru", "8c", 0.25, 0.25, 0.25], ["Ti", "4a", 0, 0, 0], ["Sn", "4b", 0.5, 0.5, 0.5]], "relaxed_in": "r²SCAN", "starting_structure": "a calculated one from the Materials Cloud three-dimensional crystals database, as copied in the data set Massive Atomic Diversity"}, "ground_state": {"method": "r²SCAN", "program": "dft", "energy_above_hull_meV_per_atom": 0, "magnetic_order": "none"}, "notes_on_the_results": {"notes": ["With so small a gap the electrons are smeared by 0.15 eV, as a metal's are, which can put some of them across it.", "The band gap in r²SCAN is too small for Born charges, so the LO–TO splitting is left out near Γ, and the top of each band of modes may be too low. So may the highest frequency, and any gap between the bands may be too wide or not be real.", "The zone's boundary is listed only where a wave doubles the cell. The softest mode there has 62% of its kinetic energy on Sn and 38% on Ru, and moves the atoms mostly across the wavevector. Sn moves furthest.", "The spectrum has no gap wider than 6 cm⁻¹."]}, "run_times": {"this_property": ["r²SCAN single point (4 atoms, 3,456 k-points): 9 s on 4 vCPUs (AMD EPYC).", "r²SCAN single point, 11 runs: from 24 s (4 atoms, 3,456 k-points) to 4.3 min (16 atoms, 864 k-points) on 16 vCPUs (AMD EPYC), summing to 20 min.", "phonopy, phonon spectrum and thermal properties from given force constants (4 atoms): 2 s on 4 vCPUs (Intel Xeon).", "phonopy, phonon density of states from given force constants (4 atoms): 2 s on 4 vCPUs (Intel Xeon).", "phonopy, phonon dispersion from given force constants (4 atoms): 2 s on 4 vCPUs (Intel Xeon).", "Together these used 5.3 vCPU-hours."]}}